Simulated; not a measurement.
{"formula": "Y6SbAs3P2", "space_group": "C2/m", "property": "orbital make-up of the electronic states", "method": {"name": "r²SCAN, with Löwdin's projections of the states", "program": "our DFT code", "known_error": "In our tests on 61 crystals, our DFT code and VASP agreed within 0.05 eV on a centre and 1 point on a share nine times in ten, but another choice of orbitals often changes a share by 10 to 60% of itself, and typically moves a centre by 0.1 eV, or by 0.3 for an early metal's d and 0.7 for a metal's p."}, "notes": ["Our DFT code projects the states on free atoms' orbitals, made orthogonal by Löwdin's method, and our own script averages over energy, so counts and shares are approximate.", "A shell's centre is the mean energy of the middle 80% of its filled states, over all its element's atoms, and its marks are the means around their 10% and 90% points. Its count includes its share of the bonds, so a formally empty shell has one too.", "Energies are from the Fermi level, and states are counted down to −17 eV. A shell may have gaps between its marks, so its centre is a mean and needn't be a level. Weight in a distant band can pull a mark far out, and the centre too.", "Densities of states are of both spins, and are converged to about 5%, except beside narrow peaks and in dips. Those at the Fermi level are averaged over about 0.1 eV, so beside a steep edge they take in its tail.", "The rest of the states lies in shells that aren't named, such as most elements' outer s, or in no orbital, as between the atoms. Most metals' empty p shells aren't projected on, so their neighbours' counts and shares take in part of that weight.", "The d shell of Y is wide enough to take in part of the neighbours' states, so its weight in the filled states and at the Fermi level can be too high.", "These states are calculated without spin–orbit coupling, which would split Sb 5p."], "structure": {"cell": {"a": 18, "b": 4.125, "c": 8.285, "beta": 103.17}, "sites": [["Y", "4i", 0.1694, 0, 0.5801], ["Y", "4i", 0.1723, 0, 0.0916], ["Y", "4i", 0.4974, 0, 0.7361], ["Sb", "2a", 0, 0, 0], ["As", "2c", 0, 0, 0.5], ["As", "4i", 0.3347, 0, 0.1683], ["P", "4i", 0.332, 0, 0.6641]], "relaxed_in": "r²SCAN", "starting_structure": "a calculated one from the Alexandria database"}, "values": {"filled_shells": {"Y 4d": {"electrons_per_atom": 1.9, "centre_eV": null, "lower_mark_eV": null, "upper_mark_eV": -1.2}, "Sb 5s": {"electrons_per_atom": 1.5, "centre_eV": -9.03, "lower_mark_eV": -9.3, "upper_mark_eV": -8.1}, "Sb 5p": {"electrons_per_atom": 3.9, "centre_eV": -2.07, "lower_mark_eV": -3.6, "upper_mark_eV": -0.9}, "As 4s": {"electrons_per_atom": 1.5, "centre_eV": -10.39, "lower_mark_eV": -10.8, "upper_mark_eV": -9.7}, "As 4p": {"electrons_per_atom": 4.0, "centre_eV": -2.28, "lower_mark_eV": -3.6, "upper_mark_eV": -1.2}, "P 3p": {"electrons_per_atom": 4.0, "centre_eV": -2.37, "lower_mark_eV": -3.6, "upper_mark_eV": -1.3}}, "states_at_the_fermi_level_per_eV_per_atom": 0.089, "mean_states_per_eV_per_atom_in_ranges_from_the_fermi_level": {"−1.5 to 0 eV": 0.37, "−0.3 to 0 eV": 0.08, "0 to 0.3 eV": 0.084, "0 to 1.5 eV": 0.19}, "shares_at_the_fermi_level_percent": {"Y 4d": 54, "As 4p": 20, "Sb 5p": 12, "P 3p": 11, "the rest": 3}, "states_at_the_fermi_level_per_eV_per_atom_of_its_element": {"Y 4d": 0.097, "Sb 5s": 0.0, "Sb 5p": 0.13, "As 4s": 0.0, "As 4p": 0.073, "P 3p": 0.057}}, "ground_state": {"method": "r²SCAN", "program": "our DFT code", "energy_above_hull_meV_per_atom": 30, "magnetic_order": "none"}, "notes_on_the_results": {"notes": ["Part of Y 4d lies far down, among the s bands, which pull its lower mark down to −8.7 eV, and can pull its centre too, which comes out at −2.77 eV, so neither is given as a value.", "Within 1.5 eV of the Fermi level the density of states, per eV and atom and averaged over about 0.1 eV, is highest (0.84) at the lower end of that range. Within 1.5 eV of the Fermi level it is lowest (0.077) at −0.05 eV."]}, "run_times": {"this_property": ["Our DFT code, r²SCAN single point with density of states (12 atoms, 405 k-points, 2,048-point k-mesh for the density of states): 78 s on 16 vCPUs (AMD EPYC)."]}}